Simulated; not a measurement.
{"formula": "Y2SnSe4", "space_group": "C2/m", "property": "relaxed structure and formation energy", "method": {"name": "r²SCAN+rVV10", "program": "dft", "known_error": "On compounds with a large volume per atom in our tests, it missed measured formation enthalpies by 0.06 eV per atom and volumes by 1.7% on average. Its competing phases and elements may have used any of our builds. Put on one zero, their energies agreed within 0.13 meV per atom in nine of ten, but about one magnetic run in fifty ended in another state."}, "notes": ["A learned potential took the relaxation's first steps, and DFT finished it. No distortion of lower symmetry was looked for, except any that an order of spins or orbitals brings, so the crystal may be unstable against one.", "The values with spin–orbit coupling rest on a further run, with no atom moved. All the others leave it out.", "The hull is built from a list of measured and predicted phases of these elements, in the same method. Most of those were relaxed by a learned potential and then loosely by DFT, which in a few left the potential's cell as it was.", "In our tests the cohesive energies of 22 transition metals missed by 0.4 eV per atom on average, and a compound carries its elements' errors in proportion.", "A label such as Se1 counts that element's sites, in the structure's order.", "The formation energy is relative to hcp Y (ferromagnetic in r²SCAN+rVV10, unlike the real metal; the moments lower that metal by about 40 meV per Y atom), grey Sn and trigonal Se.", "Our list of phases has no other structure of this formula, so none was compared."], "caution": "Some of these results are doubtful; see the notes after them.", "structure": {"cell": {"a": 15.382, "b": 4.127, "c": 7.139, "beta": 115.51}, "sites": [["Y", "4i", 0.2691, 0, 0.2793], ["Sn", "2a", 0, 0, 0], ["Se", "4i", 0.1291, 0, 0.4522], ["Se", "4i", 0.3577, 0, 0.0036]], "relaxed_in": "r²SCAN+rVV10", "before_relaxation": {"source": "a calculated one from the Alexandria database", "space_group": "C2/m", "cell": {"a": 15.659, "b": 4.157, "c": 7.199, "beta": 115.49}, "sites": [["Y", "4i", 0.2679, 0, 0.2787], ["Sn", "2a", 0, 0, 0], ["Se", "4i", 0.1311, 0, 0.4527], ["Se", "4i", 0.3571, 0, 0.0038]]}}, "values": {"formation_energy_eV_per_atom": -1.632, "energy_above_hull_meV_per_atom": 70, "cohesive_energy_eV_per_atom": 4.91, "band_gap_eV": 0.92, "gap_is_direct": false, "least_direct_gap_eV": 1.5, "density_g_per_cm3": 4.97, "volume_Å3_per_atom": 29.22, "magnetic_order": "none", "formation_energy_with_spin_orbit_eV_per_atom": -1.628, "band_gap_with_spin_orbit_eV": 0.9, "least_direct_gap_with_spin_orbit_eV": 1.47, "dimensions_of_bonding": 3, "is_polar": false, "nearest_neighbours_Å": {"Y–Se": 2.79, "Sn–Se": 2.97}, "neighbours": {"Y": "6 Se at 2.79 to 2.96 Å [YSe₆ octahedron, angles 84 to 100°]", "Sn": "6 Se (2 at 2.97 and 4 at 3.02 Å) [SnSe₆ octahedron, angles 82 to 98°]", "Se1": "3 Y (2 at 2.79 and 1 at 2.91 Å) and 1 Sn at 2.97 Å", "Se2": "3 Y (1 at 2.84 and 2 at 2.96 Å) and 2 Sn at 3.02 Å"}, "shortest_distances_of_other_pairs_Å": {"Y–Sn": 3.74}, "lowest_mixture_of_other_formulas": [{"formula": "Y2Se3", "space_group": "Fddd", "share_of_atoms": 0.714, "formation_energy_eV_per_atom": -2.192, "structure_is_from": "the Materials Project"}, {"formula": "SnSe", "space_group": "Pnma", "share_of_atoms": 0.286, "formation_energy_eV_per_atom": -0.478, "structure_is_from": "the Materials Project"}], "energy_above_that_mixture_meV_per_atom": 70}, "notes_on_the_results": {"notes": ["Through its 6 Se, Y shares a face with 1 Sn, edges with 6 Y, and corners with 6 Sn. Through its 6 Se, Sn shares faces with 2 Y, edges with 2 Sn, and corners with 12 Y.", "No moments survive from a start with parallel spins.", "The band gap is indirect, from the zone-boundary point k = (1, 0, 0) to Γ. The least direct gap lies at a point near k = (0.9, 0, −0.28). Here k is in the reciprocal axes of the conventional cell.", "At its size, the gap in r²SCAN+rVV10 is typically 20 to 40% too narrow, by our tests, and can be under half the real one."]}, "run_times": {"relaxation_and_ground_state": ["The learned potential PET-MAD, first guess at the structure, which DFT may not use (7 atoms): 19 s on 4 vCPUs (AMD EPYC).", "r²SCAN+rVV10 single point, 3 runs (7 atoms): from 11 s (60 k-points) to 15 s (48 k-points, spin-polarised) on 4 vCPUs (AMD EPYC), summing to 40 s.", "r²SCAN+rVV10 relaxation (7 atoms, 80 k-points, 5 steps): 10 s on 16 vCPUs (AMD EPYC).", "r²SCAN+rVV10 single point with band energies (7 atoms, 135 k-points, bands at 204 k-points): 15 s on 16 vCPUs (AMD EPYC).", "r²SCAN+rVV10 single point with band energies (7 atoms, 135 k-points, bands at 52 k-points): 20 s on 4 vCPUs (AMD EPYC).", "r²SCAN+rVV10+SOC single point with band energies (7 atoms, 60 k-points, bands at 11 k-points): 13 s on 16 vCPUs (AMD EPYC).", "Together these used 15 vCPU-minutes."]}}